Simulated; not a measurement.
{"formula": "La4Ni2Cu5", "space_group": "P2/m", "property": "electric field gradients and quadrupole couplings", "method": {"name": "r²SCAN", "program": "our DFT code", "known_error": "In our tests on 74 crystals, 83 quadrupole couplings of various elements lay typically 10% from the measured ones, and within 25% four times in five, though small ones can be far off."}, "notes": ["The gradients are for atoms at rest. Vzz is the tensor's principal value of largest size. A coupling is the size of eQVzz/h, for the isotope's tabulated quadrupole moment Q (Stone, IAEA, INDC(NDS)-0833, 2021). A site's number counts its element's sites in the structure's order.", "The gradient at Ni is less sure than the known error says. In our repeats of gradients over 0.3 × 10²¹ V/m² that passed our other checks, our DFT code's and VASP's sizes differed by over a quarter at 17 of 48 sites of Ni and 12 of 44 of Ir, against 4% of all others."], "caution": "Some of these results are doubtful; see the notes after them.", "structure": {"cell": {"a": 7.002, "b": 3.991, "c": 8.316, "beta": 92.61}, "sites": [["La", "2m", 0.248, 0, 0.3657], ["La", "2m", 0.2706, 0, 0.8498], ["Ni", "2n", 0.4451, 0.5, 0.6328], ["Cu", "1b", 0, 0.5, 0], ["Cu", "2n", 0.0995, 0.5, 0.6202], ["Cu", "2n", 0.3704, 0.5, 0.1078]], "relaxed_in": "r²SCAN", "starting_structure": "a calculated one from the Alexandria database"}, "values": {"sites": {"La1": {"Vzz_1e21_V_per_m2": 2.8, "asymmetry": 0.4, "isotope": "139La", "quadrupole_coupling_size_MHz": 14.0, "highest_NQR_line_MHz": 2.94}, "La2": {"Vzz_1e21_V_per_m2": 4.34, "asymmetry": 0.89, "isotope": "139La", "quadrupole_coupling_size_MHz": 21.6, "highest_NQR_line_MHz": 4.23}, "Ni": {"Vzz_1e21_V_per_m2": 4.86, "asymmetry": 0.7, "isotope": "61Ni", "quadrupole_coupling_size_MHz": 19.0, "highest_NQR_line_MHz": 10.3}, "Cu1": {"Vzz_1e21_V_per_m2": -6.97, "asymmetry": 0.0, "Vzz_axis": "at 26° to its shortest bond (to Cu)", "isotope": "63Cu", "quadrupole_coupling_size_MHz": 37.1, "highest_NQR_line_MHz": 18.5}, "Cu2": {"Vzz_1e21_V_per_m2": -4.88, "asymmetry": 0.93, "Vzz_axis": "at 35° to its shortest bond (to Cu)", "isotope": "63Cu", "quadrupole_coupling_size_MHz": 26.0, "highest_NQR_line_MHz": 14.7}, "Cu3": {"Vzz_1e21_V_per_m2": 5.64, "asymmetry": 0.85, "Vzz_axis": "along b", "isotope": "63Cu", "quadrupole_coupling_size_MHz": 30.0, "highest_NQR_line_MHz": 16.7}}}, "ground_state": {"method": "r²SCAN", "program": "our DFT code", "energy_above_hull_meV_per_atom": 70, "magnetic_order": "none"}, "notes_on_the_results": {"notes": ["By Löwdin's projections, Cu1's d orbitals hold 9.74 electrons, and dxy + dx²−y² − (dxz + dyz)/2 − dz² is −0.01, with z along the axis of Vzz; Cu2's d orbitals hold 9.72 electrons, and dxy + dx²−y² − (dxz + dyz)/2 − dz² is 0.00, with z along the axis of Vzz; Cu3's d orbitals hold 9.72 electrons, and dxy + dx²−y² − (dxz + dyz)/2 − dz² is +0.01, with z along the axis of Vzz. These counts move charge from anions to cations, so they compare only between sites with like neighbours, and to about 0.03 electron. A positive imbalance makes Vzz more positive, but uneven p orbitals, which aren't counted, often outweigh it.", "At La1, La2 and Ni, a coarser mesh of k-points may change the gradient by up to a quarter, or by 0.04 × 10²¹ V/m² where it is small.", "Where the asymmetry is near 1, Vzz's sign and axis say little."]}, "run_times": {"this_property": ["Our DFT code, r²SCAN single point with electric field gradients, 2 runs (11 atoms): 21 s (378 k-points) and 44 s (792 k-points) on 16 vCPUs (AMD EPYC).", "Our DFT code, r²SCAN single point (11 atoms, 378 k-points): 32 s on 16 vCPUs (AMD EPYC).", "Together these used 26 vCPU-minutes."]}}